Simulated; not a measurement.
{"formula": "CsTl2CdCl5", "space_group": "I4/mcm", "property": "Bader charges", "method": {"name": "r²SCAN+rVV10, with Bader's analysis of the density", "program": "our DFT code", "known_error": "In our tests on over 100 crystals, our DFT code's and VASP's mean charges of an element differed by 0.01 e in the median, and by about 0.3 e at most, in perchlorates, where our DFT code's match a calculation with all the electrons."}, "notes": ["Sites are numbered by element in the order of the structure's list, and are given only where an element's atoms differ by 0.05 e or more.", "A Bader charge is not an oxidation state: in a salt it's usually smaller, and in an alloy it also counts how the atoms share the space.", "Our own script averages the atoms' charges, and gives any maximum of the density on a bond between two like atoms of a non-metal or metalloid to those atoms.", "The values leave out spin–orbit coupling.", "The remaining notes are on the crystal's structure and ground state.", "Without spin–orbit coupling, the gap in r²SCAN+rVV10 of a halide of Tl or Pb is typically about 10% too narrow."], "structure": {"cell": {"a": 8.457, "c": 15.054}, "sites": [["Cs", "4a", 0, 0, 0.25], ["Tl", "8h", 0.1575, 0.6575, 0], ["Cd", "4b", 0, 0.5, 0.25], ["Cl", "4c", 0, 0, 0], ["Cl", "16l", 0.1595, 0.6595, 0.3537]], "relaxed_in": "r²SCAN+rVV10", "starting_structure": "a calculated one from the Alexandria database"}, "values": {"mean_charges_e": {"Cs": 0.87, "Tl": 0.75, "Cd": 1.14, "Cl": -0.7}, "charges_of_unlike_sites_e": {"Cl1": -0.75, "Cl2": -0.69}, "mean_basin_volumes_Å3": {"Cs": 35.5, "Tl": 29.6, "Cd": 19.1, "Cl": 31.1}}, "ground_state": {"method": "r²SCAN+rVV10", "program": "our DFT code", "energy_above_hull_meV_per_atom": 29, "magnetic_order": "none"}, "run_times": {"this_property": ["Our DFT code, r²SCAN+rVV10 single point with Bader charges (18 atoms, 75 k-points): 65 s on 4 vCPUs (Intel Xeon)."]}}